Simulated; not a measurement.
{"formula": "YPdAs2", "space_group": "P4/nmm", "property": "Bader charges", "method": {"name": "r²SCAN, with Bader's analysis of the density", "program": "our DFT code", "known_error": "In our tests on over 100 crystals, our DFT code's and VASP's mean charges of an element differed by 0.01 e in the median, and by about 0.3 e at most, in perchlorates, where our DFT code's match a calculation with all the electrons."}, "notes": ["A Bader charge is not an oxidation state: in a salt it's usually smaller, and in an alloy it also counts how the atoms share the space.", "Our own script averages the atoms' charges, and gives any maximum of the density on a bond between two like atoms of a non-metal or metalloid to those atoms.", "Electrons between the atoms, as in an electride, count as an atom's unless the density has a maximum there."], "structure": {"origin_choice": 2, "cell": {"a": 4.031, "c": 9.669}, "sites": [["Y", "2c", 0.25, 0.25, 0.2677], ["Pd", "2a", 0.75, 0.25, 0], ["As", "2b", 0.75, 0.25, 0.5], ["As", "2c", 0.25, 0.25, 0.8369]], "relaxed_in": "r²SCAN", "starting_structure": "a calculated one from the Alexandria database"}, "values": {"mean_charges_e": {"Y": 1.75, "Pd": -0.31, "As": -0.72}, "mean_basin_volumes_Å3": {"Y": 15.1, "Pd": 17.2, "As": 23.2}}, "ground_state": {"method": "r²SCAN", "program": "our DFT code", "energy_above_hull_meV_per_atom": 126, "magnetic_order": "none"}, "run_times": {"this_property": ["Our DFT code, r²SCAN single point with Bader charges (8 atoms, 576 k-points): 23 s on 4 vCPUs (AMD EPYC)."]}}